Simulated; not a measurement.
{"series": "Permittivity and gap: a (hkl) superlattice of rutile TiO₂ and SiO₂, with 3 and 3 planes of cations in turn, stress-free", "what_changes": "the layers' plane", "about": "These values are gathered from the members' own records, and the series may have further members that aren't given here. A pair of members is compared in the methods that have both. The methods disagree on it if two put it in opposite orders, each by more than any stated margin, and it's otherwise too close to tell if one is within that margin. Signs are counted likewise. A percentage is null where the mean size is within the margin. Agreement between methods doesn't show that they're right.", "quantities": [{"quantity": "1000 over the static permittivity normal to the layers", "methods_and_checks": ["DFT in VASP at 0 K, in small ordered cells, from structures that the learned potential PET-MAD proposed. Each functional has its own relaxations. A ferroelectric cell's permittivity is that of one frozen domain. So a dopant or strain that makes it more polar can lower it here, and yet raise it at room temperature, by bringing the Curie point nearer. No such permittivity has a check against measurements. Of the checks against measurements that bear on such cells, r²SCAN+rVV10 passed 1 and missed 2, as the members' records say. None was of a superlattice. Undoped rutile TiO₂ is much too soft here. Its permittivity in r²SCAN+rVV10 is about 270 along a and 440 along c, against a measured 90 and 167 at room temperature, and 115 and 251 at 4 K (Samara and Peercy). So it probably turns polar too readily with strain or dopants. In PBEsol even the stress-free crystal distorts, by its vibration at (½, ½, ¼), which the real one doesn't."], "members": [{"member": "(001)", "note": "By formal charges, its ions' shifts give a polarisation in µC/cm² of 16.8 in r²SCAN+rVV10, 18 in PBEsol and 18.5 in the LDA. Its own record lists a doubt.", "r²SCAN+rVV10": 45.7, "PBEsol": 44.3, "LDA": 45.8}, {"member": "(100)", "r²SCAN+rVV10": 43.6, "PBEsol": 41.9, "LDA": 45.2}], "agreement": {"margin": 0.5, "all methods": {"on_each_member's_sign": {"agree": 2, "disagree": 0}, "on_each_pair's_order": {"agree": 1, "disagree": 0}}, "PBEsol against r²SCAN+rVV10": {"on_each_member's_sign": {"agree": 2, "disagree": 0}, "on_each_pair's_order": {"agree": 1, "disagree": 0}, "mean_difference": -1.55, "mean_absolute_difference_as_percent_of_the_mean_size": 3.5, "mean_absolute_difference_in_changes_between_members_as_percent_of_their_mean_size": 14.3}, "LDA against r²SCAN+rVV10": {"on_each_member's_sign": {"agree": 2, "disagree": 0}, "on_each_pair's_order": {"agree": 1, "disagree": 0}, "mean_difference": 0.85, "mean_absolute_difference_as_percent_of_the_mean_size": 1.9, "mean_absolute_difference_in_changes_between_members_as_percent_of_their_mean_size": 71.4}}}, {"quantity": "1000 over the mean static permittivity", "methods_and_checks": ["DFT in VASP at 0 K, in small ordered cells, from structures that the learned potential PET-MAD proposed. Each functional has its own relaxations. A ferroelectric cell's permittivity is that of one frozen domain. So a dopant or strain that makes it more polar can lower it here, and yet raise it at room temperature, by bringing the Curie point nearer. No such permittivity has a check against measurements. Of the checks against measurements that bear on such cells, r²SCAN+rVV10 passed 1 and missed 2, as the members' records say. None was of a superlattice. Undoped rutile TiO₂ is much too soft here. Its permittivity in r²SCAN+rVV10 is about 270 along a and 440 along c, against a measured 90 and 167 at room temperature, and 115 and 251 at 4 K (Samara and Peercy). So it probably turns polar too readily with strain or dopants. In PBEsol even the stress-free crystal distorts, by its vibration at (½, ½, ¼), which the real one doesn't."], "members": [{"member": "(001)", "note": "By formal charges, its ions' shifts give a polarisation in µC/cm² of 16.8 in r²SCAN+rVV10, 18 in PBEsol and 18.5 in the LDA. Its own record lists a doubt.", "r²SCAN+rVV10": 29.1, "PBEsol": 28.5, "LDA": 32.0}, {"member": "(100)", "r²SCAN+rVV10": 23.3, "PBEsol": 18.4, "LDA": 22.9}], "agreement": {"margin": 0.4, "all methods": {"on_each_member's_sign": {"agree": 2, "disagree": 0}, "on_each_pair's_order": {"agree": 1, "disagree": 0}}, "PBEsol against r²SCAN+rVV10": {"on_each_member's_sign": {"agree": 2, "disagree": 0}, "on_each_pair's_order": {"agree": 1, "disagree": 0}, "mean_difference": -2.75, "mean_absolute_difference_as_percent_of_the_mean_size": 10.5, "mean_absolute_difference_in_changes_between_members_as_percent_of_their_mean_size": 74.1}, "LDA against r²SCAN+rVV10": {"on_each_member's_sign": {"agree": 2, "disagree": 0}, "on_each_pair's_order": {"agree": 1, "disagree": 0}, "mean_difference": 1.25, "mean_absolute_difference_as_percent_of_the_mean_size": 6.3, "mean_absolute_difference_in_changes_between_members_as_percent_of_their_mean_size": 56.9}}}, {"quantity": "the permittivity between fields of ±1 MV/cm normal to the layers", "methods_and_checks": ["DFT in VASP at 0 K, in small ordered cells, from structures that the learned potential PET-MAD proposed. Each functional has its own relaxations. Of the checks against measurements that bear on such cells, r²SCAN+rVV10 passed none and missed 1, as the members' records say. None was of a superlattice."], "members": [{"member": "(001)", "note": "Its own record lists a doubt.", "r²SCAN+rVV10": 21.8, "PBEsol": 22.6, "LDA": 21.8}, {"member": "(100)", "r²SCAN+rVV10": 22.9, "PBEsol": 23.9, "LDA": 22.1}], "agreement": {"margin": 0.7, "all methods": {"on_each_member's_sign": {"agree": 2, "disagree": 0}, "on_each_pair's_order": {"agree": 0, "disagree": 0, "too_close_to_tell": 1}}, "PBEsol against r²SCAN+rVV10": {"on_each_member's_sign": {"agree": 2, "disagree": 0}, "on_each_pair's_order": {"agree": 1, "disagree": 0}, "mean_difference": 0.9, "mean_absolute_difference_as_percent_of_the_mean_size": 4.0, "mean_absolute_difference_in_changes_between_members_as_percent_of_their_mean_size": 18.2}, "LDA against r²SCAN+rVV10": {"on_each_member's_sign": {"agree": 2, "disagree": 0}, "on_each_pair's_order": {"agree": 0, "disagree": 0, "too_close_to_tell": 1}, "mean_difference": -0.4, "mean_absolute_difference_as_percent_of_the_mean_size": 1.8, "mean_absolute_difference_in_changes_between_members_as_percent_of_their_mean_size": 72.7}}}, {"quantity": "the gap, in eV", "methods_and_checks": ["DFT in VASP at 0 K, in small ordered cells, from structures that the learned potential PET-MAD proposed. Each functional has its own relaxations, but for the hybrids and any G₀W₀, which are on the r²SCAN+rVV10 structures. Of the checks against measurements that bear on such cells, HSE06 passed 1 and missed none, as the members' records say. None was of a superlattice."], "members": [{"member": "(001)", "note": "Its own record lists a doubt.", "r²SCAN+rVV10": 2.05, "PBEsol": 1.69, "LDA": 1.64, "HSE06": 3.34, "dielectric-dependent hybrid": 3.39}, {"member": "(100)", "r²SCAN+rVV10": 1.86, "PBEsol": 1.46, "LDA": 1.44, "HSE06": 3.1, "dielectric-dependent hybrid": 3.14}], "agreement": {"margin": 0.02, "all methods": {"on_each_member's_sign": {"agree": 2, "disagree": 0}, "on_each_pair's_order": {"agree": 1, "disagree": 0}}, "PBEsol against r²SCAN+rVV10": {"on_each_member's_sign": {"agree": 2, "disagree": 0}, "on_each_pair's_order": {"agree": 1, "disagree": 0}, "mean_difference": -0.38, "mean_absolute_difference_as_percent_of_the_mean_size": 19.4, "mean_absolute_difference_in_changes_between_members_as_percent_of_their_mean_size": 21.1}, "LDA against r²SCAN+rVV10": {"on_each_member's_sign": {"agree": 2, "disagree": 0}, "on_each_pair's_order": {"agree": 1, "disagree": 0}, "mean_difference": -0.415, "mean_absolute_difference_as_percent_of_the_mean_size": 21.2, "mean_absolute_difference_in_changes_between_members_as_percent_of_their_mean_size": 5.3}, "HSE06 against r²SCAN+rVV10": {"on_each_member's_sign": {"agree": 2, "disagree": 0}, "on_each_pair's_order": {"agree": 1, "disagree": 0}, "mean_difference": 1.27, "mean_absolute_difference_as_percent_of_the_mean_size": 64.7, "mean_absolute_difference_in_changes_between_members_as_percent_of_their_mean_size": 26.3}, "dielectric-dependent hybrid against r²SCAN+rVV10": {"on_each_member's_sign": {"agree": 2, "disagree": 0}, "on_each_pair's_order": {"agree": 1, "disagree": 0}, "mean_difference": 1.31, "mean_absolute_difference_as_percent_of_the_mean_size": 67.0, "mean_absolute_difference_in_changes_between_members_as_percent_of_their_mean_size": 31.6}}}]}